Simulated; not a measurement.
{"formula": "Na2AmF6", "space_group": "P-1", "property": "effective masses", "method": {"name": "r²SCAN without spin–orbit coupling or phonons, as the bare bands' conductivity masses, averaged over each edge's carriers at 300 K", "program": "The DFT code and BoltzTraP2 26.3.1"}, "notes": ["A carrier's mass is the harmonic mean over directions.", "The distance to the next band is the least at one k-point, among the states within 0.1 eV of the edge.", "A density-of-states mass is that of one band with both spins which would hold as many carriers.", "The moments are held in their order, which a real crystal may have lost at 300 K. Another order, even of nearly the same energy, can halve or double a heavy mass.", "Values are capped at 50 mₑ. A heavier mass is only rough, and the interpolation's noise can make it far too light.", "In reality an actinide's 5f bands are much changed by spin–orbit coupling and by correlation, which are left out, so the figures for any edge that is made of them are only a rough guide.", "Coordinates of k are in the reciprocal axes of the conventional cell.", "The remaining notes are on the crystal's structure and ground state.", "Nearly all the compounds of Am from which the hull is built are copies of like elements' compounds, so a missing competing phase is likelier than usual.", "A partly filled 5f shell has several states in r²SCAN, and a calculation can end in one that is up to 0.1 eV per atom above the lowest, with another gap and another ranking of the magnetic orders. An order of the 5f electrons can distort a crystal far more here than it really does: in our tests it strained a cubic one by 3.5%. In our tests against measurement, r²SCAN bound trivalent americium too weakly, by about 0.8 eV for each Am atom, and tetravalent by 0.4. So it can make americium divalent where it really isn't.", "r²SCAN puts the filled 5f levels of americium too high and the empty ones too low, so the real gap may be much wider than r²SCAN's, as it was by 1.5 to 2 eV in our tests of three dioxides.", "With spin–orbit coupling a gap in r²SCAN is usually too narrow, so it needn't be nearer the real one than the gap without.", "r²SCAN can choose the wrong magnetic order, or give one to a crystal that really has none."], "caution": "Some of these results are doubtful; see the notes after them.", "values": {"electron_mass_mₑ": "over 50", "electron_masses_by_direction_mₑ": {"at 14° from a": "over 50", "at 15° from b": "over 50", "at 2° from the normal to the ab plane": "over 50"}, "electron_density_of_states_mass_mₑ": 20, "effective_density_of_conduction_states_at_300_K_per_cm3": 2.2e+21, "conduction_bottom_at": "zone-boundary point k = (0.5, 0, 0)", "distance_to_the_next_conduction_band_of_its_spin_eV": 0.0, "distance_to_the_conduction_bottom_of_the_other_spin_eV": 1.86, "hole_mass_mₑ": "over 50", "hole_masses_by_direction_mₑ": {"along a": "over 50", "along b": "over 50", "along c": "over 50"}, "hole_density_of_states_mass_mₑ": 15, "effective_density_of_valence_states_at_300_K_per_cm3": 1.4e+21, "valence_top_at": "zone-boundary point k = (0.5, 0.5, 0)", "distance_to_the_next_valence_band_of_its_spin_eV": 0.04, "distance_to_the_valence_top_of_the_other_spin_eV": 1.38}, "structure": {"cell": {"a": 6.006, "b": 7.135, "c": 10.427, "alpha": 89.96, "beta": 89.32, "gamma": 90}, "sites": [["Na", "2i", 0.2409, 0.0798, 0.2427], ["Na", "2i", 0.246, 0.3737, 0.5846], ["Na", "2i", 0.249, 0.6294, 0.9179], ["Na", "2i", 0.2541, 0.521, 0.2452], ["Am", "2i", 0.2467, 0.1371, 0.9082], ["Am", "2i", 0.2514, 0.8545, 0.575], ["F", "2i", 0.0052, 0.6375, 0.1062], ["F", "2i", 0.0123, 0.8852, 0.9163], ["F", "2i", 0.0514, 0.6781, 0.7043], ["F", "2i", 0.0875, 0.1004, 0.713], ["F", "2i", 0.1429, 0.1114, 0.4605], ["F", "2i", 0.1527, 0.6326, 0.4423], ["F", "2i", 0.3493, 0.3214, 0.0683], ["F", "2i", 0.3707, 0.9016, 0.0697], ["F", "2i", 0.3896, 0.8857, 0.7815], ["F", "2i", 0.4036, 0.3674, 0.8027], ["F", "2i", 0.4786, 0.8947, 0.403], ["F", "2i", 0.4971, 0.6361, 0.6084]], "relaxed_in": "r²SCAN", "starting_structure": "a guess, made by putting other elements into another crystal's structure, with its cell estimated from like compounds, by learned potentials and a fit to DFT's volumes"}, "ground_state": {"method": "r²SCAN", "program": "dft", "energy_above_hull_meV_per_atom": 0, "magnetic_order": "ferromagnetic", "kind_of_order_is_decided_in_this_method": false}, "notes_on_the_results": {"notes": ["Electrons, whose edge lies at the zone-boundary point k = (0.5, 0, 0): 130 mₑ at 14° from a, 520 at 15° from b and 4300 at 2° from the normal to the ab plane, with a harmonic mean of 300. Their density-of-states mass, that of one band with both spins which would hold as many carriers as all their valleys do, is 19.8 mₑ. At the edge's own wavevector, the next band of its spin lies 0.02 eV higher. Among the states within 0.1 eV of the edge, that vertical distance falls to zero. The other spin's edge lies about 1.86 eV higher.", "The valence band comes within 0.02 eV of its top at the zone-boundary point k = (0.5, 0, 0) too.", "Holes, whose edge lies at the zone-boundary point k = (0.5, 0.5, 0): 62 mₑ along a, 940 along b and 8700 along c, with a harmonic mean of 170. Their band comes within 0.02 eV of that edge at the zone-boundary point k = (0.5, 0, 0), where the gap counts as direct. Their density-of-states mass, that of one band with both spins which would hold as many carriers as all their valleys do, is 14.7 mₑ. At the edge's own wavevector, the next band of its spin lies 0.12 eV lower. Among the states within 0.1 eV of the edge, that vertical distance falls to about 0.04 eV. The other spin's edge lies about 1.38 eV lower.", "The gap of these bands, 0.70 eV, is well under HSE06's, 3.23, so their edges may be other states than the real ones, or have other shapes.", "The remaining notes are on the crystal's structure and ground state.", "The crystal's relaxation began in space group P-3 with 18 atoms in the primitive cell, and didn't keep that symmetry.", "The ground state's moments on americium are the spins alone, without the orbital moments that spin–orbit coupling brings. The real moments on americium, and their order, may be quite different, or they may vanish.", "The ground state's band edges weren't searched for again with spin–orbit coupling, so its gap with that may be too wide."], "on_the_method": {"known_error": "We have no test on magnets or on bands as narrow as its electrons' and holes', whose masses depend strongly on the functional, and whose real carriers often hop as small polarons."}}, "run_times": {"this_property": ["r²SCAN single point with band energies, 6 runs (36 atoms, 90 k-points, spin-polarised): from 4.6 min (bands at 40 k-points) to 6.3 min (bands at 61 k-points) on 16 vCPUs (Intel Xeon), summing to 32 min.", "BoltzTraP2, band interpolation and Boltzmann transport (36 atoms, 16 bands, 61 irreducible k-points): 4 s on 4 vCPUs (AMD EPYC).", "Together these used 8.5 vCPU-hours."]}}